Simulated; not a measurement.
{"formula": "Bi2O3", "space_group": "P2_1/c", "property": "point defect", "of": {"defect": "interstitial O"}, "method": {"name": "HSE06 supercell at one k-point, with the atoms held where r²SCAN left them after a search in PBEsol, and corrected for its size", "program": "VASP 6.6.1, with our DFT code for the band gap and the permittivities, and pydefect 0.10.1 for the correction"}, "notes": ["Charges from 0 to −2 were calculated, in a supercell of 80 atoms whose images lie 11.9 Å apart. There, at one mean-value k-point, away from Γ, VASP relaxed eleven defect structures with PBEsol, and then, with r²SCAN, the best at each charge that the defect held. A relaxation stops, often at its first step in the second functional, once it is predicted to gain under 4 meV more in the first or 8 meV in the second, and that gain is counted. One that runs out of steps may have up to 50 meV left. The size correction (after Kumagai and Oba) uses a static permittivity of 22 to 86 by axis.", "Only its likeliest places were calculated, so a lower one may have been missed. Only the nearest neighbours are listed, so longer bonds may be left out.", "In such a compound of Bi, HSE06's gap may be too wide as well as too narrow, and the levels' depths err with it.", "The remaining notes are on the crystal's structure and ground state.", "With spin–orbit coupling a gap in r²SCAN is usually too narrow, so it needn't be nearer the real one than the gap without."], "caution": "Some of these results are doubtful; see the notes after them.", "structure": {"cell": {"a": 9.309, "b": 7.342, "c": 10.114, "beta": 102.54}, "sites": [["Bi", "4e", 0.073, 0.1275, 0.1643], ["Bi", "4e", 0.2103, 0.5943, 0.0732], ["Bi", "4e", 0.2909, 0.1152, 0.9335], ["Bi", "4e", 0.4149, 0.5958, 0.8189], ["O", "4e", 0.0712, 0.1324, 0.825], ["O", "4e", 0.2163, 0.5614, 0.5748], ["O", "4e", 0.2217, 0.0466, 0.3434], ["O", "4e", 0.2683, 0.1966, 0.6136], ["O", "4e", 0.3068, 0.6419, 0.2838], ["O", "4e", 0.4187, 0.6481, 0.0304]], "relaxed_in": "r²SCAN", "starting_structure": "a calculated one from the Materials Project"}, "values": {"host_band_gap_eV": 3.34, "stable_charges": null, "transition_levels": [{"charges": "0/-2", "above_valence_band_eV": null, "below_conduction_band_eV": null}]}, "ground_state": {"method": "r²SCAN", "program": "our DFT code", "energy_above_hull_meV_per_atom": 10, "magnetic_order": "none"}, "notes_on_the_results": {"notes": ["VASP then ran HSE06 on two of the defect's structures and on the perfect cell, with the atoms held. Those are the states that were stable in r²SCAN or might become so, and the hybrid hasn't tested any other charge. The valence-band top is the perfect cell's highest level, moved by r²SCAN's step from its k-point to the true top, and the gap of 3.3 eV is HSE06's by our DFT code. These values leave out spin–orbit coupling, which narrows the ground state's gap by 0.24 eV.", "As the Fermi level rises through the gap, the defect's charge seems to go from 0 to −2. (0/−2) isn't settled: at a charge of −1, the search for a trapped hole found only one that has at most a quarter of its orbital on any one atom, and whose depth this method can't give. Such a carrier can still be a small polaron that one atom shares with its neighbours. By r²SCAN or r²SCAN+rVV10, with the self-interaction taken out, most that we examined had over two thirds of their orbital on seven atoms. Whatever that state's energy, the charges 0 and −2 cross 1.07 eV above the valence-band top and 2.27 eV below the conduction-band bottom. The charge of 0 may not be stable at all, since the state at a charge of −1 may lie lower. No positive state was found to be stable in the gap.", "Counting from the valence-band top, the study from r²SCAN's energies, in the same gap, has (0/−2) unsettled at 1.08 eV.", "At a charge of −2, it has 4 Bi at 2.17 to 2.53 Å and 1 O at 2.62 Å. At a charge of 0, it has 3 Bi at 2.10 to 2.54 Å.", "No run was made at a positive charge, since the search stops where PBEsol shows no level of the defect's own for more holes, so such a state isn't ruled out.", "The remaining notes are on the crystal's structure and ground state.", "The crystal lies 10 meV per atom above another structure of this formula, a measured one (COD 1526458) in space group P2_1/c too but with its atoms arranged differently.", "The ground state's band edges weren't searched for again with spin–orbit coupling, so its gap with that may be too wide.", "Without spin–orbit coupling, a wide gap in r²SCAN of an oxide of Bi is typically within about 10% of the measured edge of absorption."], "on_the_method": {"known_error": "This sort of defect wasn't checked systematically, but donors' levels deeper than 0.1 eV were 0.3 eV from measured ones on average, and anion vacancies' 0.5 eV."}}, "run_times": {"this_property": ["Our DFT code, r²SCAN single point, 2 runs (40 atoms): 8 s (18 k-points) and 15 s (60 k-points) on 16 vCPUs (AMD EPYC).", "Our DFT code, HSE06 single point with band energies (40 atoms, 18 k-points, bands at 3 k-points): 5.5 min on 32 vCPUs (AMD EPYC).", "Our DFT code, r²SCAN single point with band energies (40 atoms, 36 k-points, bands at 4 k-points): 13 s on 16 vCPUs (AMD EPYC).", "Our DFT code, r²SCAN DFPT Γ-point phonons, permittivity and Born charges with their ground state (40 atoms, 24 k-points, further k-points of its own for the field's response): 4.1 min on 16 vCPUs (AMD EPYC).", "Our DFT code, r²SCAN DFPT Γ-point phonons with their ground state (40 atoms, 90 k-points): 15 min on 16 vCPUs (AMD EPYC).", "pydefect, finite-size charge corrections, 17 runs: 2 to 6 s each on 4 vCPUs (AMD EPYC), summing to 51 s.", "Its runs, timed or not, include those on the perfect crystal, and the semilocal search for the defect's structures."]}}